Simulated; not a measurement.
{"formula": "PaHICl", "space_group": "R3m", "property": "orbital make-up of the electronic states", "method": {"name": "r²SCAN+rVV10, with Löwdin's projections of the states", "program": "our DFT code", "known_error": "In our tests on 61 crystals, our DFT code and VASP agreed within 0.05 eV on a centre and 1 point on a share nine times in ten, but another choice of orbitals often changes a share by 10 to 60% of itself, and typically moves a centre by 0.1 eV, or by 0.3 for an early metal's d and 0.7 for a metal's p."}, "notes": ["Our DFT code projects the states on free atoms' orbitals, made orthogonal by Löwdin's method, and our own script averages over energy, so counts and shares are approximate.", "A shell's centre is the mean energy of the middle 80% of its filled states, over all its element's atoms, and its marks are the means around their 10% and 90% points. Its count includes its share of the bonds, so a formally empty shell has one too.", "Energies are from the Fermi level, and states are counted down to −12 eV, or −17 for Pa 6d, I 5p and Cl 3p. A shell may have gaps between its marks, so its centre is a mean and needn't be a level. Weight in a distant band can pull a mark far out, and the centre too.", "In reality the 5f states of Pa are much changed by spin–orbit coupling and by correlation, which are left out, so their figures are only a rough guide.", "Densities of states are of both spins, and are converged to about 5%, except beside narrow peaks and in dips. Those at the Fermi level are averaged over about 0.1 eV, so beside a steep edge they take in its tail.", "The rest of the states lies in shells that aren't named, such as most elements' outer s, or in no orbital, as between the atoms. Most metals' empty p shells aren't projected on, so their neighbours' counts and shares take in part of that weight.", "The d shell of Pa is wide enough to take in part of the neighbours' states, so its weight in the filled states and at the Fermi level can be too high.", "These states are calculated without spin–orbit coupling, which would split I 5p.", "The remaining notes are on the crystal's structure and ground state.", "Few compounds of Pa have been made, so a missing competing phase is likelier than usual.", "A partly filled 5f shell has several states in r²SCAN, and a calculation can end in one that is up to 0.1 eV per atom above the lowest, with another gap and another ranking of the magnetic orders. In our tests, r²SCAN's volumes for metals with moments on uranium, plutonium or americium ran from 6% too small to 15% too large.", "The ground state's moments on protactinium are the spins alone, without the orbital moments that spin–orbit coupling brings. The real moments on protactinium, and their order, may be quite different, and in many such metals they vanish.", "DFT can miss strong correlation in the 5f bands of protactinium, so the real states at the Fermi level may be quite different.", "Without a U, r²SCAN+rVV10 can turn an insulating oxide or halide with moments into a metal.", "r²SCAN+rVV10 can give a metal moments that are too large, or that the real one lacks, and can choose the wrong order."], "caution": "The crystal's structure or ground state is in some doubt; see the notes after the results.", "values": {"filled_shells": {"Pa 6d": {"electrons_per_atom": 2.2, "centre_eV": -5.23, "lower_mark_eV": null, "upper_mark_eV": -1.3}, "Pa 5f": {"electrons_per_atom": 2.0, "centre_eV": -1.0, "lower_mark_eV": -4.9, "upper_mark_eV": -0.4}, "H 1s": {"electrons_per_atom": 1.0, "centre_eV": -5.42, "lower_mark_eV": -7.2, "upper_mark_eV": -4.2}, "I 5p": {"electrons_per_atom": 5.0, "centre_eV": -4.49, "lower_mark_eV": -6.0, "upper_mark_eV": -3.5}, "Cl 3p": {"electrons_per_atom": 5.2, "centre_eV": -6.05, "lower_mark_eV": -7.0, "upper_mark_eV": -5.0}}, "states_at_the_fermi_level_per_eV_per_atom": 0.054, "mean_states_per_eV_per_atom_in_ranges_from_the_fermi_level": {"−1.5 to 0 eV": 0.33, "−0.3 to 0 eV": 0.14, "0 to 0.3 eV": 0.064, "0 to 1.5 eV": 1.24}, "shares_at_the_fermi_level_percent": {"Pa 5f": 68, "Pa 6d": 28, "I 5p": 1, "Cl 3p": 1, "the rest": 2}, "states_at_the_fermi_level_per_eV_per_atom_of_its_element": {"Pa 6d": 0.06, "Pa 5f": 0.15, "H 1s": 0.001, "I 5p": 0.003, "Cl 3p": 0.001}}, "structure": {"cell": {"a": 3.899, "c": 21.9}, "sites": [["Pa", "3a", 0, 0, 0], ["H", "3a", 0, 0, 0.3353], ["I", "3a", 0, 0, 0.7699], ["Cl", "3a", 0, 0, 0.5827]], "relaxed_in": "r²SCAN+rVV10", "starting_structure": "a calculated one from the Alexandria database"}, "ground_state": {"method": "r²SCAN+rVV10", "program": "our DFT code", "energy_above_hull_meV_per_atom": 11, "magnetic_order": "ferromagnetic", "kind_of_order_is_decided_in_this_method": false}, "notes_on_the_results": {"notes": ["Part of Pa 6d lies far down, among the s bands, which pull its lower mark down to −9.1 eV, so that isn't given as a value.", "Within 1.5 eV of the Fermi level the density of states, per eV and atom and averaged over about 0.1 eV, is highest (2.53) at the upper end of that range. Unaveraged, it is under 0.002, as in a gap or a very light band, from about −3.02 to −0.82 eV.", "The remaining notes are on the crystal's structure and ground state.", "The magnetic order is undecided, since the lowest states are too close to rank with confidence."]}, "run_times": {"this_property": ["Our DFT code, r²SCAN+rVV10 single point with density of states (4 atoms, 11×11×11 k-mesh, 20×20×20 k-mesh for the density of states, spin-polarised): 35 s on 16 vCPUs (AMD EPYC)."]}}